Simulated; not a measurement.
{"formula": "Sm2Ni3Si5", "space_group": "Ibam", "property": "plasma frequency and Fermi velocity", "method": {"name": "r²SCAN", "program": "Our DFT code and BoltzTraP2 26.3.1", "known_error": "In our tests on 28 metals, its plasma frequencies missed the measured ones by 13% in the median and were mostly too high, most of all in the magnets Fe and FeSn, at 1.7 and 2.6 times the measured."}, "notes": ["BoltzTraP2 interpolated the bands from 2178 irreducible k-points. The sums over the Fermi surface are at 300 K, without spin–orbit coupling. The plasma frequency is Drude's, unscreened. All electrons are taken to have one mean free path λ, which isn't calculated. Correlations that make electrons heavier are left out.", "The remaining notes are on the crystal's structure and ground state.", "Sm is calculated as trivalent, with its 4f electrons held in the core, so their moment and levels are left out. Its PAW file is pslibrary's, regenerated with an added f projector that was set by agreement with VASP."], "values": {"plasma_frequency_eV": 3.26, "rms_fermi_velocity_1e5_m_per_s": 5.18, "resistivity_times_mean_free_path_1e-16_ohm_m2": 25.7, "lowest_plasma_frequency_eV": 2.55, "highest_plasma_frequency_eV": 3.65, "resistivity_times_mean_free_path_along_best_axis_1e-16_ohm_m2": 20.7, "resistivity_times_mean_free_path_along_worst_axis_1e-16_ohm_m2": 39.4}, "structure": {"cell": {"a": 9.586, "b": 11.21, "c": 5.695}, "sites": [["Sm", "8j", 0.2382, 0.3697, 0], ["Ni", "4a", 0, 0, 0.25], ["Ni", "8j", 0.1122, 0.6328, 0], ["Si", "4b", 0.5, 0, 0.25], ["Si", "8g", 0, 0.2373, 0.25], ["Si", "8j", 0.1479, 0.1086, 0]], "relaxed_in": "r²SCAN", "starting_structure": "a calculated one from the Materials Project"}, "ground_state": {"method": "r²SCAN", "program": "our DFT code", "energy_above_hull_meV_per_atom": 0, "magnetic_order_without_4f_moments": "none"}, "notes_on_the_results": {"notes": ["The plasma frequency is 3.65 eV along c, 3.47 along b and 2.55 along a, with a root mean square of 3.26. On their own k-mesh, these sums have 0.23 states per eV and atom at the Fermi level.", "The resistivity times λ is 20.7 × 10⁻¹⁶ Ω m² along c, 23.3 along b and 39.4 along a, with a harmonic mean of 25.7."]}, "run_times": {"this_property": ["Our DFT code, r²SCAN single point with band energies, 11 runs (20 atoms, 144 k-points): from 15 s (bands at 54 k-points) to 67 s (bands at 832 k-points) on 16 vCPUs (AMD EPYC), summing to 9.0 min.", "BoltzTraP2, band interpolation and Boltzmann transport, 5 runs (20 atoms, 5 bands): from 4 s (54 irreducible k-points) to 35 s (2,178 irreducible k-points) on 4 vCPUs (AMD EPYC), summing to 60 s.", "Together these used 2.5 vCPU-hours."]}}